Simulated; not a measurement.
{"formula": "Ac2CoScO6", "space_group": "C2/m", "property": "orbital make-up of the electronic states", "method": {"name": "r²SCAN+U (U = 2.3 eV on Co), with Löwdin's projections of the states", "program": "our DFT code", "known_error": "In our tests on eleven compounds of Cr to Ni, VASP's U, which acts on other orbitals than our DFT code's, gave the d states 1 to 9 points more of the valence edge, in one made the lowest empty state another band's, and moved the d states' centre up by up to 0.4 eV and the anion's p down by up to 0.6 in the five where those were compared, while another choice of orbitals often changes a share by 10 to 60% of itself."}, "notes": ["Our DFT code projects the states on free atoms' orbitals, made orthogonal by Löwdin's method, and our own script averages over energy, so counts and shares are approximate.", "A shell's centre is the mean energy of the middle 80% of its filled states, over all its element's atoms, and its marks are the means around their 10% and 90% points. Its count includes its share of the bonds, so a formally empty shell has one too.", "What a shell has below the lowest energy that is counted, as in the 2s bands of N, O and F, is left out, so its count can be short.", "Energies are from the valence-band top, and states are counted down to −12 eV. A shell may have gaps between its marks, so its centre is a mean and needn't be a level. Weight in a distant band can pull a mark far out, and the centre too.", "The U lowers the filled states of the shell that it acts on and raises the empty ones, so these figures depend on its size.", "The shares of the highest filled and the lowest empty state are means over any states that are degenerate with them. Those within 0.3 eV can differ, since a flatter band nearby can outweigh that state.", "The rest of the states lies in shells that aren't named, such as most elements' outer s, or in no orbital, as between the atoms. Most metals' empty p shells aren't projected on, so their neighbours' counts and shares take in part of that weight.", "The d shells of Sc and Ac are wide enough to take in part of the neighbours' states, so their weight in the filled states can be too high.", "The f shell of Ac is empty in the free atom, so its count is mixed in from other states, and its weight in the filled states depends much on the projection.", "The values leave out spin–orbit coupling.", "The remaining notes are on the crystal's structure and ground state.", "In a compound of low-spin Fe, Co or Ni without moments, the gap in r²SCAN+U can be too wide as well as too narrow."], "structure": {"cell": {"a": 9.721, "b": 5.603, "c": 5.638, "beta": 125.34}, "sites": [["Co", "2a", 0, 0, 0], ["Sc", "2d", 0, 0.5, 0.5], ["Ac", "4i", 0.2507, 0, 0.7519], ["O", "4i", 0.2414, 0, 0.2821], ["O", "8j", 0.0211, 0.2418, 0.7803]], "relaxed_in": "r²SCAN+U (U = 2.3 eV on Co)", "starting_structure": "a calculated one from the Alexandria database"}, "values": {"filled_shells": {"Co 3d": {"electrons_per_atom": 7.1, "centre_eV": -1.86, "lower_mark_eV": -3.9, "upper_mark_eV": -0.1}, "Sc 3d": {"electrons_per_atom": 1.2, "centre_eV": -2.8, "lower_mark_eV": -4.3, "upper_mark_eV": -1.1}, "Ac 6d": {"electrons_per_atom": 1.0, "centre_eV": -2.61, "lower_mark_eV": -4.2, "upper_mark_eV": -0.7}, "Ac 5f": {"electrons_per_atom": 0.4, "centre_eV": -2.17, "lower_mark_eV": -4.2, "upper_mark_eV": -0.5}, "O 2p": {"electrons_per_atom": 4.8, "centre_eV": -2.19, "lower_mark_eV": -4.0, "upper_mark_eV": -0.5}}, "shares_within_0.3_eV_of_the_valence_band_top_percent": {"Co 3d": 48, "O 2p": 46, "Ac 6d": 3, "Ac 5f": 1, "the rest": 2}, "shares_within_0.3_eV_of_the_conduction_band_bottom_percent": {"Co 3d": 66, "O 2p": 18, "Sc 3d": 8, "Ac 6d": 1, "Ac 5f": 1, "the rest": 6}, "shares_of_the_highest_filled_state_percent": {"Co 3d": 52, "O 2p": 43, "Ac 6d": 2, "Ac 5f": 2, "the rest": 1}, "shares_of_the_lowest_empty_state_percent": {"Co 3d": 66, "Sc 3d": 14, "O 2p": 14, "Ac 6d": 1, "the rest": 5}}, "ground_state": {"method": "r²SCAN+U", "program": "our DFT code", "energy_above_hull_meV_per_atom": 0, "magnetic_order": "none"}, "run_times": {"this_property": ["Our DFT code, r²SCAN+U single point with density of states (10 atoms, 6×6×6 k-mesh, 12×12×12 k-mesh for the density of states): 51 s on 16 vCPUs (Intel Xeon)."]}}